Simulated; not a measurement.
{"formula": "Sr2ScO3Br", "space_group": "P4/nmm", "property": "band gap under pressure", "method": {"name": "r²SCAN+rVV10, from cells of slightly less and more volume with the shape and atoms relaxed, at 0 K", "program": "dft", "known_error": "In our tests of r²SCAN on nine mostly stiff crystals without moments, the gap's dE/d ln V was on average 1.0 eV from the measured one and its dE/dP 7 meV per GPa, though a soft crystal's error per GPa can be many times that."}, "notes": ["The remaining notes are on the crystal's structure and ground state.", "The gap in r²SCAN+rVV10 is typically 20 to 30% too narrow, by our tests."], "caution": "The crystal's structure or ground state is in some doubt; see the notes after the results.", "structure": {"origin_choice": 2, "cell": {"a": 4.083, "c": 14.676}, "sites": [["Sr", "2c", 0.25, 0.25, 0.0921], ["Sr", "2c", 0.25, 0.25, 0.3323], ["Sc", "2c", 0.25, 0.25, 0.7953], ["O", "2c", 0.25, 0.25, 0.9293], ["O", "4f", 0.75, 0.25, 0.2264], ["Br", "2c", 0.25, 0.25, 0.5802]], "relaxed_in": "r²SCAN+rVV10", "starting_structure": "a calculated one, made by putting other elements into a structure from the Materials Project or the Crystallography Open Database and relaxing it with the learned potential PET-OMat"}, "values": {"gap_slope_with_pressure_meV_per_GPa": 62.3, "gap_slope_with_log_volume_eV": -3.47, "least_direct_gap_slope_with_log_volume_eV": -2.87, "hydrostatic_bulk_modulus_GPa": 55.8}, "ground_state": {"method": "r²SCAN+rVV10", "program": "dft", "energy_above_hull_meV_per_atom": 0, "band_gap_eV": 4.59, "magnetic_order": "none"}, "notes_on_the_results": {"notes": ["With 2% less and more volume (steps of 0.02 in ln V), and the shape and atoms relaxed, the pressure changes by +1.30 and −0.93 GPa, which is a bulk modulus of 55.8 GPa. Each 1% of volume changes a by 0.14% and c by 0.72%.", "The r²SCAN+rVV10 gap changes by +81 meV when squeezed and by −58 meV when stretched, so dE/d ln V is −3.47 eV and dE/dP is 62.3 meV per GPa.", "The least direct gap changes by +66 meV when squeezed and by −49 meV when stretched, so its dE/d ln V is −2.87 eV and its dE/dP is 51.5 meV per GPa.", "The remaining notes are on the crystal's structure and ground state.", "The crystal's strongest bonds, judged by their lengths, formed layers before its relaxation, and now form a three-dimensional network."]}, "run_times": {"this_property": ["r²SCAN+rVV10 relaxation in a fixed cell, 7 runs (14 atoms, 243 k-points): from 9 s (1 step) to 18 s (6 steps) on 16 vCPUs (Intel Xeon), summing to 91 s.", "r²SCAN+rVV10 single point with band energies, 3 runs (14 atoms, bands at 30 k-points): from 6 s (36 k-points) to 21 s (32 k-points) on 4 vCPUs, summing to 48 s.", "Together these used 27 vCPU-minutes."]}}